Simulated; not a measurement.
{"formula": "Ni2Mn3V(PO4)6", "space_group": "P1", "property": "Bader charges", "method": {"name": "r²SCAN+U (U = 2.4 eV on Ni, 1.7 eV on Mn and 1 eV on V), with Bader's analysis of the density", "program": "our DFT code", "known_error": "In our tests on over 100 crystals, our DFT code's and VASP's mean charges of an element differed by 0.01 e in the median, and by about 0.3 e at most, in perchlorates, where our DFT code's match a calculation with all the electrons."}, "notes": ["Sites are numbered by element in the order of the structure's list, and are given only where an element's atoms differ by 0.05 e or more.", "A Bader charge is not an oxidation state: in a salt it's usually smaller, and in an alloy it also counts how the atoms share the space.", "Our own script averages the atoms' charges, and gives any maximum of the density on a bond between two like atoms of a non-metal or metalloid to those atoms.", "The remaining notes are on the crystal's structure and ground state.", "In our tests on oxides, the gap in r²SCAN with a U missed measured ones by 0.5 eV on average, and was about as often too wide as too narrow.", "r²SCAN+U can choose the wrong magnetic order, or give one to a crystal that really has none.", "With a U, an order of the d orbitals can distort a crystal far more than it really does."], "caution": "The crystal's structure or ground state is in some doubt; see the notes after the results.", "values": {"mean_charges_e": {"Ni": 1.46, "Mn": 2.04, "V": 2.32, "P": 3.9, "O": -1.45}, "charges_of_unlike_sites_e": {"Mn1": 1.99, "Mn2": 1.99, "Mn3": 2.14, "O1": -1.45, "O2": -1.4, "O3": -1.47, "O4": -1.47, "O5": -1.51, "O6": -1.51, "O7": -1.47, "O8": -1.48, "O9": -1.45, "O10": -1.45, "O11": -1.42, "O12": -1.51, "O13": -1.44, "O14": -1.45, "O15": -1.41, "O16": -1.43, "O17": -1.39, "O18": -1.45, "O19": -1.42, "O20": -1.41, "O21": -1.45, "O22": -1.39, "O23": -1.53, "O24": -1.43}, "mean_basin_volumes_Å3": {"Ni": 10.3, "Mn": 7.3, "V": 6.7, "P": 2.8, "O": 14.6}}, "structure": {"cell": {"a": 8.205, "b": 8.419, "c": 8.422, "alpha": 119.93, "beta": 90.02, "gamma": 118.47}, "sites": [["Ni", "1a", 0, 0, 0], ["Ni", "1a", 0.4991, 0.9918, 0.4964], ["Mn", "1a", 0.135, 0.7087, 0.8563], ["Mn", "1a", 0.3608, 0.2832, 0.6421], ["Mn", "1a", 0.8561, 0.2787, 0.1405], ["V", "1a", 0.6435, 0.7117, 0.3595], ["P", "1a", 0.0443, 0.7781, 0.5355], ["P", "1a", 0.2474, 0.4965, 0.0409], ["P", "1a", 0.4567, 0.213, 0.2543], ["P", "1a", 0.545, 0.7972, 0.7549], ["P", "1a", 0.7475, 0.4922, 0.9559], ["P", "1a", 0.9523, 0.1991, 0.4526], ["O", "1a", 0.0461, 0.8137, 0.7354], ["O", "1a", 0.0846, 0.316, 0.0614], ["O", "1a", 0.1173, 0.1734, 0.4865], ["O", "1a", 0.188, 0.6251, 0.0089], ["O", "1a", 0.2435, 0.9419, 0.5466], ["O", "1a", 0.2586, 0.0552, 0.1005], ["O", "1a", 0.3066, 0.3687, 0.8794], ["O", "1a", 0.3805, 0.8215, 0.8152], ["O", "1a", 0.4085, 0.6707, 0.2406], ["O", "1a", 0.449, 0.1738, 0.4165], ["O", "1a", 0.5115, 0.4463, 0.3337], ["O", "1a", 0.525, 0.5895, 0.7019], ["O", "1a", 0.5634, 0.8326, 0.5887], ["O", "1a", 0.5871, 0.3087, 0.7581], ["O", "1a", 0.6139, 0.1784, 0.1773], ["O", "1a", 0.6726, 0.6019, 0.114], ["O", "1a", 0.7484, 0.984, 0.9171], ["O", "1a", 0.7515, 0.0096, 0.4251], ["O", "1a", 0.8197, 0.3764, 0.9976], ["O", "1a", 0.8883, 0.8169, 0.4948], ["O", "1a", 0.9087, 0.6815, 0.948], ["O", "1a", 0.9375, 0.1644, 0.2501], ["O", "1a", 0.9752, 0.4076, 0.6066], ["O", "1a", 0.9901, 0.5484, 0.3769]], "relaxed_in": "r²SCAN+U (U = 2.4 eV on Ni, 1.7 eV on Mn and 1 eV on V)", "starting_structure": "a calculated one from the Materials Project"}, "ground_state": {"method": "r²SCAN+U", "program": "our DFT code", "energy_above_hull_meV_per_atom": 54, "magnetic_order": "ferrimagnetic"}, "notes_on_the_results": {"notes": ["The remaining notes are on the crystal's structure and ground state.", "The crystal's relaxation began in space group R3 with 36 atoms in the primitive cell, and didn't keep that symmetry.", "In rougher runs, whose k-points may differ, another magnetic order lies only 3.7 meV per Ni or Mn or V atom above the one that is given, and has a gap in r²SCAN+U that is about 0.3 eV wider."]}, "run_times": {"this_property": ["Our DFT code, r²SCAN+U single point with Bader charges (36 atoms, 144 k-points, spin-polarised): 5.0 min on 16 vCPUs (AMD EPYC)."]}}